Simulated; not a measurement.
{"formula": "RbTi2(PO4)3", "space_group": "R-3c", "property": "the elastic constants, and the bulk, shear and Young's moduli, in a hybrid", "method": {"name": "small strains in a hybrid, starting from the crystal as relaxed in HSEsol", "program": "dft", "run_in": "HSEsol", "as_run": ["The DFT code strained the relaxed crystal in HSEsol. Its stresses are corrected for a coarse k-mesh by runs of r²SCAN."], "in_general": "The crystal is strained slightly along each independent direction, in the hybrid that relaxed it and its own magnetic order. Each cell's atoms are relaxed on a coarse k-mesh, and r²SCAN's change of stress on a fine one corrects for that, except in a magnetic or correlated insulator, or where a strain nearly closes r²SCAN's gap. The moduli are Hill's means at 0 K. The DFT code relaxes the crystal and each strained cell's atoms, and gives the stresses. Our own scripts combine them and fit the constants."}, "notes": ["The DFT code strained the relaxed crystal in HSEsol. Its stresses are corrected for a coarse k-mesh by runs of r²SCAN."], "values": {"bulk_modulus_in_GPa": 137, "shear_modulus_in_GPa": 66, "Young's_modulus_in_GPa": 170}, "structure": {"cell": {"a": 8.289, "c": 23.397}, "sites": [["Rb", "6b", 0, 0, 0], ["Ti", "12c", 0, 0, 0.1509], ["P", "18e", 0.2799, 0, 0.25], ["O", "36f", 0.0308, 0.2, 0.8984], ["O", "36f", 0.0633, 0.2108, 0.1991]], "relaxed_in": "HSEsol", "starting_structure": "a measured one from the Crystallography Open Database"}, "notes_on_the_results": {"notes": ["Elastic constants in GPa (atoms relaxed under strains of about 1%, x along a and y in the plane of a and b): C₁₁ = 191, C₁₂ = 80.1, C₁₃ = 118, C₃₃ = 254, C₄₄ = 91.2, C₁₄ = −12.9.", "A polycrystal, by Hill's mean: bulk modulus 137 GPa, shear modulus 65.6 GPa, Young's modulus 170 GPa, Poisson's ratio 0.29.", "Held at HSEsol's lattice and not its own, and with its atoms relaxed, r²SCAN gives a bulk modulus of 137 GPa and a shear modulus of 61.1 GPa."]}, "run_times": {"this_calculation": ["r²SCAN relaxation in a fixed cell for the elastic constants, 5 runs (36 atoms, 50 k-points): from 22 s (6 steps) to 42 s (7 steps) on 16 vCPUs, summing to 2.4 min.", "HSEsol relaxation in a fixed cell for the elastic constants, 4 runs (36 atoms, 2×2×2 k-mesh): from 3.5 min (5 steps) to 8.9 min (7 steps) on 16 vCPUs (AMD EPYC), summing to 22 min.", "r²SCAN single point for the elastic constants, 4 runs (36 atoms, 2×2×2 k-mesh): 9 to 10 s each on 4 vCPUs (AMD EPYC), summing to 38 s.", "r²SCAN single point for the elastic constants, 4 runs (36 atoms, 50 k-points): 8 s each on 16 vCPUs (AMD EPYC), summing to 32 s.", "Together these used 6.7 vCPU-hours."]}}